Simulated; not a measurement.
{"formula": "BaOsH9", "space_group": "P6_3/mmc", "property": "electric field gradients and quadrupole couplings", "method": {"name": "r²SCAN", "program": "dft", "known_error": "These runs use's own PAW data, which differ from the ground state's."}, "notes": ["The gradients are for atoms at rest. Vzz is the tensor's principal value of largest size. A coupling is the size of eQVzz/h, for the isotope's tabulated quadrupole moment Q (Stone, IAEA, INDC(NDS)-0833, 2021). A site's number counts its element's sites in the structure's order.", "Spin–orbit coupling is left out, which can move the gradients at and beside Os. In our tests it moved some heavy elements' by next to nothing, and Bi's in Bi₂Se₃ by over half.", "We haven't compared a gradient at Os with measurement, so the known error doesn't cover it.", "Our tests had no ²H."], "caution": "Some of these results are doubtful; see the notes after them.", "structure": {"cell": {"a": 5.19, "c": 9.46}, "sites": [["Ba", "2a", 0, 0, 0], ["Os", "2c", "1/3", "2/3", 0.25], ["H", "6h", 0.1453, 0.2906, 0.25], ["H", "12k", 0.466, 0.932, 0.1268]], "relaxed_in": "r²SCAN", "starting_structure": "a guess, made by putting other elements into another crystal's structure, and relaxing or resizing it with learned potentials"}, "values": {"sites": {"Ba": {"Vzz_1e21_V_per_m2": -7.37, "asymmetry": 0.0, "isotope": "137Ba", "quadrupole_coupling_size_MHz": 42.1, "highest_NQR_line_MHz": 21.0}, "Os": {"Vzz_1e21_V_per_m2": -2.2, "asymmetry": 0.0, "Vzz_axis": "along c", "isotope": "189Os", "quadrupole_coupling_size_MHz": 45.7, "highest_NQR_line_MHz": 22.9}, "H1": {"Vzz_1e21_V_per_m2": 0.9, "asymmetry": 0.37, "isotope": "2H", "quadrupole_coupling_size_MHz": 0.062, "highest_NQR_line_MHz": 0.052}, "H2": {"Vzz_1e21_V_per_m2": 1.18, "asymmetry": 0.18, "isotope": "2H", "quadrupole_coupling_size_MHz": 0.082, "highest_NQR_line_MHz": 0.065}}}, "ground_state": {"method": "r²SCAN", "program": "dft", "energy_above_hull_meV_per_atom": 143, "magnetic_order": "none"}, "notes_on_the_results": {"notes": ["By Löwdin's projections in the DFT code, Os's d orbitals hold 6.86 electrons, and dxy + dx²−y² − (dxz + dyz)/2 − dz² is −0.01, with z along the axis of Vzz. These counts move charge from anions to cations, so they compare only between sites with like neighbours, and to about 0.03 electron. A positive imbalance makes Vzz more positive, but uneven p orbitals, which aren't counted, often outweigh it.", "At Ba, H1 and H2, a coarser mesh of k-points may change the gradient by up to a quarter, or by 0.04 × 10²¹ V/m² where it is small.", "The remaining notes are on the crystal's structure and ground state.", "The ground state's Fermi level lies about 0.9 eV above a gap of about 3.9 eV, with 2 electrons between them for every 22 atoms."]}, "run_times": {"this_property": ["r²SCAN single point with electric field gradients (22 atoms, 1,008 k-points): 13 s on 4 vCPUs (Intel Xeon).", "r²SCAN single point with electric field gradients on a coarser k-mesh as a check (22 atoms, 600 k-points): 14 s on 4 vCPUs (Intel Xeon).", "r²SCAN single point (22 atoms, 600 k-points): 9 s on 16 vCPUs (Intel Xeon).", "Together these used 4.2 vCPU-minutes."]}}